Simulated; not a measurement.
{"formula": "YGaSn2", "space_group": "P4/mmm", "property": "Mössbauer parameters", "of": {"nucleus": "119Sn"}, "method": {"name": "r²SCAN", "program": "dft", "known_error": "In our tests its isomer shifts missed 27 measured ones by 0.12 mm/s on average, and its splittings were typically a quarter off, and too large for tin(II)."}, "notes": ["The parameters are for atoms at rest. Velocities are for the γ ray of 23.87 keV. The splitting has the sign of eQVzz, for the excited level's tabulated quadrupole moment Q of −132 mb (Stone, IAEA, INDC(NDS)-0833, 2021).", "The isomer shift is against CaSnO₃ or SnO₂, from the density at the nucleus by a straight line that is fitted to the measured shifts of 27 sites. How well it ranks similar crystals hasn't been tested.", "Spin–orbit coupling is left out, which can move the gradients at and beside Sn. In our tests it moved some heavy elements' by next to nothing, and Bi's in Bi₂Se₃ by over half.", "The remaining notes are on the crystal's structure and ground state.", "r²SCAN puts grey tin, the reference for Sn, about 0.1 eV per atom too far below white tin, the metal (against the real difference in Mehl et al., arXiv:2010.07168). So a metal's formation energy can be about 0.1 eV too high for each Sn atom, as our fit to measured intermetallics also finds, with a wide scatter. That changes its energy above the hull only where elemental Sn is a competing phase."], "structure": {"cell": {"a": 4.491, "c": 4.709}, "sites": [["Y", "1a", 0, 0, 0], ["Ga", "1c", 0.5, 0.5, 0], ["Sn", "2e", 0, 0.5, 0.5]], "relaxed_in": "r²SCAN", "starting_structure": "a calculated one from the Alexandria database"}, "values": {"sites": {"Sn": {"isomer_shift_mm_per_s": 2.31, "quadrupole_splitting_mm_per_s": -1.24, "Vzz_1e21_V_per_m2": 14.3, "asymmetry": 0.53, "Vzz_axis": "at right angles to c"}}}, "ground_state": {"method": "r²SCAN", "program": "dft", "energy_above_hull_meV_per_atom": 80, "magnetic_order": "none"}, "notes_on_the_results": {"notes": ["By Löwdin's projections, Sn's valence shell holds 1.42 s and 2.57 p electrons, of which the p orbital along the axis of Vzz holds 0.74 electrons, and the two across it 0.92 each on average. These counts move charge from anions to cations, so they compare only between sites with like neighbours, and to about 0.03 electron. In our tests an imbalance of under 0.2 electron followed the gradient poorly. In a few test crystals an s electron was worth about +3.6 mm/s of shift, and a p electron −0.4."]}, "run_times": {"this_property": ["r²SCAN single point with electric field gradients (4 atoms, 10,368 k-points): 20 s on 16 vCPUs (Intel Xeon).", "r²SCAN single point with electric field gradients (4 atoms, 3,888 k-points): 23 s on 4 vCPUs (AMD EPYC).", "r²SCAN single point (4 atoms, 2,178 k-points): 22 s on 4 vCPUs (AMD EPYC).", "Together these used 8.3 vCPU-minutes."]}}